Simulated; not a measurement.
{"formula": "Sn3Ir2Te3", "space_group": "R-3", "property": "band gap under pressure", "method": {"name": "r²SCAN+rVV10, from cells of slightly less and more volume with the shape and atoms relaxed, at 0 K", "program": "dft", "known_error": "In our tests of r²SCAN on nine mostly stiff crystals without moments, the gap's dE/d ln V was on average 1.0 eV from the measured one and its dE/dP 7 meV per GPa, though a soft crystal's error per GPa can be many times that."}, "notes": ["The slopes leave out spin–orbit coupling, which can change them.", "The remaining notes are on the crystal's structure and ground state.", "Without spin–orbit coupling, a narrow gap in r²SCAN+rVV10 of a compound of Sb, Te, Hg or Tl can be too wide as well as too narrow."], "structure": {"cell": {"a": 13.238, "c": 16.242}, "sites": [["Sn", "18f", 0.0017, 0.1644, 0.3393], ["Sn", "18f", 0.0555, 0.7854, 0.9449], ["Ir", "6c", 0, 0, 0.2499], ["Ir", "18f", 0.0008, 0.5003, 0.7517], ["Te", "18f", 0.0163, 0.1797, 0.834], ["Te", "18f", 0.053, 0.6016, 0.1016]], "relaxed_in": "r²SCAN+rVV10", "starting_structure": "a calculated one from the Materials Project"}, "values": {"gap_slope_with_pressure_meV_per_GPa": 29.8, "gap_slope_with_log_volume_eV": -2.91, "least_direct_gap_slope_with_log_volume_eV": -2.91, "hydrostatic_bulk_modulus_GPa": 97.6}, "ground_state": {"method": "r²SCAN+rVV10", "program": "dft", "energy_above_hull_meV_per_atom": 0, "band_gap_eV": 0.79, "band_gap_with_spin_orbit_eV": 0.79, "magnetic_order": "none"}, "notes_on_the_results": {"notes": ["With 2% less and more volume (steps of 0.02 in ln V), and the shape and atoms relaxed, the pressure changes by +2.05 and −1.85 GPa, which is a bulk modulus of 97.6 GPa. Each 1% of volume changes a by 0.34% and c by 0.32%.", "The r²SCAN+rVV10 gap changes by +60 meV when squeezed and by −56 meV when stretched, so dE/d ln V is −2.91 eV and dE/dP is 29.8 meV per GPa.", "The gap stays direct, so the least direct gap has nearly the same slope."]}, "run_times": {"this_property": ["r²SCAN+rVV10 relaxation in a fixed cell, 5 runs (32 atoms, 54 k-points): from 22 s (1 step) to 50 s (4 steps) on 16 vCPUs (AMD EPYC), summing to 3.0 min.", "r²SCAN+rVV10 single point with band energies, 3 runs (32 atoms, 32 k-points): from 16 s (bands at 8 k-points) to 29 s (bands at 26 k-points) on 16 vCPUs (AMD EPYC), summing to 72 s.", "Together these used 67 vCPU-minutes."]}}